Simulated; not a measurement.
{"formula": "MgCdSeS", "space_group": "R3m", "property": "Seebeck coefficient against doping and temperature", "of": {"carriers": "electrons"}, "method": {"name": "Boltzmann equation at a constant relaxation time, on r²SCAN's bands with spin–orbit coupling and without rVV10", "program": "The DFT code and BoltzTraP2 26.3.1", "known_error": "In our only tests with gaps over 1 eV in r²SCAN, on three oxides and TiCoSb, whose gaps reach 2.2 eV, it fell short of all 14 measured coefficients, typically by a third."}, "notes": ["BoltzTraP2 interpolated the bands from 120 k-points that symmetry leaves distinct, and misses further points near the edges by about 1 meV.", "Each mass is that of one parabolic band with as many electrons and the same conductivity or Seebeck coefficient.", "The values without an axis are for grains of all orientations side by side.", "While one sign of carrier conducts, the coefficient depends on how the relaxation time changes with energy, and not on its length. The second set of values has scattering in proportion to the density of states, which in doped crystals missed measurements by more, nearly always falling short, and sometimes had the wrong sign.", "The highest power factor is sought among the dopings of 10¹⁷ to 10²¹ per cm³ that give the coefficient the carriers' own sign, and leave the Fermi level within 0.5 eV of the gap.", "Doping only moves the Fermi level in the static crystal's bands, which is crude at 10²¹ per cm³. Phonon drag and polarons are left out, and whether the crystal can be so doped or so heated isn't calculated.", "The remaining notes are on the crystal's structure and ground state.", "The gap in r²SCAN+rVV10 is typically 20 to 30% too narrow, by our tests."], "caution": "Some of these results are doubtful; see the notes after them.", "values": {"net_doping_per_cm3": [1e+18, 1e+19, 1e+20, 1e+21], "seebeck_coefficient_microvolt_per_K": {"300 K": [-278, -110, -29, null], "600 K": [-369, -183, -58, null], "900 K": [-424, -233, -85, null]}, "seebeck_coefficient_with_scattering_by_density_of_states_microvolt_per_K": {"300 K": [-229, -74, -11, null], "600 K": [-315, -134, -25, null], "900 K": [-367, -178, -40, null]}, "seebeck_coefficient_by_axis_microvolt_per_K": {"a": {"300 K": [-278, -110, -29, null], "600 K": [-368, -182, -57, null], "900 K": [-424, -232, -85, null]}, "c": {"300 K": [-279, -111, -30, null], "600 K": [-370, -184, -59, null], "900 K": [-426, -235, -87, null]}}, "conductivity_over_relaxation_time_1e18_per_ohm_m_s": {"300 K": [0.15, 1.4, 11, null], "600 K": [0.14, 1.3, 11, null], "900 K": [0.13, 1.3, 11, null]}, "conductivity_over_relaxation_time_by_axis_1e18_per_ohm_m_s": {"a": {"300 K": [0.15, 1.4, 11, null], "600 K": [0.14, 1.4, 11, null], "900 K": [0.13, 1.3, 11, null]}, "c": {"300 K": [0.14, 1.3, 11, null], "600 K": [0.13, 1.3, 11, null], "900 K": [0.12, 1.2, 10, null]}}, "fermi_level_above_the_conduction_band_bottom_eV": {"300 K": [-0.01, 0.08, 0.36, null], "600 K": [-0.09, 0.05, 0.35, null], "900 K": [-0.19, 0.01, 0.34, null]}, "conductivity_mass_in_electron_masses": {"300 K": [0.19, 0.2, 0.26, null], "600 K": [0.21, 0.21, 0.26, null], "900 K": [0.22, 0.22, 0.27, null]}, "seebeck_mass_in_electron_masses": {"300 K": [0.18, 0.19, 0.21, null], "600 K": [0.19, 0.19, 0.21, null], "900 K": [0.19, 0.2, 0.21, null]}, "highest_power_factor_over_relaxation_time_1e10_W_per_m_K2_s": {"300 K": 1.7, "600 K": 4.7, "900 K": 8.5}, "doping_at_that_power_factor_per_cm3": {"300 K": 7e+18, "600 K": 2e+19, "900 K": 4e+19}, "seebeck_coefficient_at_that_power_factor_microvolt_per_K": {"300 K": -134, "600 K": -136, "900 K": -137}, "gap_of_these_bands_eV": 1.81}, "structure": {"cell": {"a": 4.15, "c": 20.441}, "sites": [["Mg", "3a", 0, 0, 0], ["Cd", "3a", 0, 0, 0.4907], ["Se", "3a", 0, 0, 0.8745], ["S", "3a", 0, 0, 0.3667]], "relaxed_in": "r²SCAN+rVV10", "starting_structure": "a calculated one from the Alexandria database"}, "ground_state": {"method": "r²SCAN+rVV10", "program": "dft", "energy_above_hull_meV_per_atom": 68, "magnetic_order": "none"}, "notes_on_the_results": {"notes": ["The bands have a gap of 1.81 eV, against a gap of 1.92 eV without spin–orbit coupling.", "Within 0.3 eV of their bottom, the conduction bands have minima at Γ (one valley).", "A null Seebeck coefficient at one doping is where the Fermi level would lie over 0.5 eV beyond the gap, which wasn't calculated."]}, "run_times": {"this_property": ["r²SCAN single point, 2 runs (4 atoms): 5 s (108 k-points) and 8 s (392 k-points) on 4 vCPUs (AMD EPYC).", "r²SCAN single point with band energies, 2 runs (4 atoms, 108 k-points): 4 s (bands at 68 k-points) and 4 s (bands at 3 k-points) on 4 vCPUs (AMD EPYC).", "r²SCAN+SOC single point with band energies, 4 runs (4 atoms, 108 k-points): from 8 s (bands at 3 k-points) to 16 s (bands at 41 k-points) on 4 vCPUs (AMD EPYC), summing to 52 s.", "BoltzTraP2, band interpolation and Boltzmann transport (4 atoms, 8 bands, 120 irreducible k-points): 14 s on 4 vCPUs (AMD EPYC).", "BoltzTraP2, band interpolation and search for valleys (4 atoms, 8 bands, 120 irreducible k-points): 14 s on 4 vCPUs (AMD EPYC).", "Together these used 6.7 vCPU-minutes."]}}